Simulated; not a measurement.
{"material": "amorphous Al₀.₉Hf₀.₁O₁.₅₅ on Si₃Ge", "family": "amorphous insulators on silicon, germanium and other cubic channels", "design": {"channel": "Si3Ge", "host": "Al", "guest": "Hf", "share": 0.1, "nitrogen": 0}, "what": "band alignment of amorphous Al₀.₉Hf₀.₁O₁.₅₅ and Si₃Ge(001), as the mean of 10 stacks", "method": "A stack is periodic, with two abrupt interfaces on Si₃Ge(001), and has no native oxide, interlayer or hydrogen. No fixed charge is added. The insulator has just enough extra anions to take the electrons of the faces' cut bonds. The channel is an unstrained, ordered cell of eight atoms, and not a random alloy. The insulator was melted and quenched between the faces by the learned potential PET-MAD, with every mass set to 25 u, under restraints that keep the channel whole, its back bonds free of anions, the anions apart and the film unpolarised. Then r²SCAN relaxed it for up to about eight steps at one k-point, with the channel's inner planes held, and lined up the two sides by the potentials at their atoms. The insulator's edges are medians over 6 cells of the glass alone, which PET-MAD quenched and r²SCAN relaxed. They are from PBE0 with 1/ε∞ of exact exchange, in one snapshot of PET-MAD's zero-point and 300 K vibrations. The channel's edges are HSE06's at r²SCAN's lattice, with the valence edge raised as spin–orbit coupling raises r²SCAN's. The code is our DFT code, but for the channel's lattice and spin–orbit shift and the glass's ε∞, which are VASP's. VASP is version 6.6.1, in our patched build r9 for the channel, and our patched build r10 for the permittivity. Stacks and cells of the glass are tested by their structures, with limits of our own, and those that fail are left out of the means. A stack fails if no chain of bonds leads through its insulator, if it holds a molecule of N₂, or if it partly crystallised. A cell of the glass fails for either of the last two reasons, and also counts as partly crystallised if neighbouring cations' bond-order vectors q₆ overlap by over 0.5 on average. One with a bond between two anions is also run in r²SCAN on 2×2×2 k-points, and fails unless it has a gap of at least 0.5 eV there. Any that fail several tests are counted under only one. The method's own check against measurements was made without these tests. PET-MAD gives forces in two ways, as the gradient of its energy and by a quicker direct prediction, which needn't agree with it. The glass alone was quenched with the gradient. The stacks, and the glasses in the method's own check against measurements, were quenched with the direct forces. On average, the middles of the stacks' films are 91% as dense as the glass. In 1 of the 10 stacks that count, the potential bends inside the channel as if that had lost electrons to the film. The optical permittivity is from r²SCAN in VASP.", "check_against_measurements": {"summary": "This method failed its check, against internal photoemission from one group on 12 channels and photoemission from seven groups on silicon. Between channels, a change in the insulator's conduction edge over the channel's valence edge was 0.68 eV off (root mean square), where 0.5 was allowed and predicting no change gives 0.70. A change of insulator was 0.69 eV off for electrons, against 0.64, and 0.87 for holes, against 0.92. Without silica, both were about twice as far off as predicting no change. Against internal photoemission, the conduction edges of insulators other than silica lay 0.5 eV too low on silicon, on average, and 0.5 eV too high on germanium. Barriers for holes were 0.7 eV too high on average, and Al₂O₃'s and HfO₂'s on silicon 0.9 to 2.3 eV too high. Nine of the alloy channels weren't compared, SiGe among them. The channel's gap, which the barrier for electrons subtracts, is unchecked, as are the density, the permittivity and the bonds.", "properties": {}}, "caveats": ["The potential feels no long-range field, and it sets where the ions near the interface end up, and so the interface's dipole. Melting eight pairs again in r²SCAN moved their mean barriers by up to 0.7 eV, and the standard errors leave that out.", "A stack has a gap if r²SCAN gives it over 0.3 eV at its one k-point. The others are averaged in, and the mean is unsound if they are the majority.", "By our own rule, a cell is partly crystallised if its cations' strongest Bragg peak is over half a perfect crystal's. Glassy ones have 0.15 to 0.4 of it, and some lie between.", "The hybrid's gaps of these glasses can miss those of real films by about 2 eV either way. Silica's is 9.9 eV against a measured 8.9 (Afanas'ev and Stesmans, 2000)."], "against_photoemission": "This very pair wasn't compared. In the check's Al₂O₃ on Si, the insulator's conduction edge over the channel's valence edge is 1.37 eV below the median of 4 series of measurements (whose values span 0.6 eV), and the barrier for holes is 1.87 eV above the median of 6 series of measurements (whose values span 1.0 eV). This design may miss by another amount.", "percent_of_stacks_with_a_gap": 100.0, "channel_gap_ev": 0.915, "values": {"electron_barrier_ev": null, "hole_barrier_ev": null, "insulator_gap_ev": 6.997, "density_g_cm3": 3.883, "optical_permittivity": 2.891}, "standard_errors_of_sampling": {"electron_barrier_ev": 0.132, "hole_barrier_ev": 0.145, "insulator_gap_ev": 0.044, "density_g_cm3": 0.053, "optical_permittivity": 0.033}, "standard_deviation_between_stacks_ev": 0.402, "with_the_glass_edges_from": {"r2scan": {"electron_barrier_ev": null, "hole_barrier_ev": null}, "hse06": {"electron_barrier_ev": null, "hole_barrier_ev": null}, "dielectric_dependent_pbe0_at_rest": {"electron_barrier_ev": null, "hole_barrier_ev": null}}, "tests_of_the_structures": {"stacks": {"calculated": 10, "passed": 10}, "cells_of_the_glass": {"calculated": 6, "passed": 6}}, "definitions": "The barrier for holes is the channel's valence edge less the insulator's, and that for electrons is the insulator's conduction edge less the channel's. By our own rule, the glass's valence edge passes over one filled level for every 20 anions, which in oxides usually puts it 0.2 to 0.7 eV under the highest, and with nitrogen can put it further. Its conduction edge passes over up to as many empty levels that are spread over fewer than ten atoms.", "notes_on_the_results": {"why_null": "On silicon, melts by this potential put the conduction edges of Al₂O₃, AlN and ZrO₂ 0.9 to 1.7 eV below those from internal photoemission. Si₃Ge wasn't compared, but its faces are mostly silicon, so its barriers are left null too where the cations are mostly Al or mostly Zr."}, "run_times": ["r²SCAN and HSE06 on the channel's crystal in our DFT code (8 atoms): 120 s on 16 vCPUs (Intel Xeon).", "melt and quench of the insulator on the channel with PET-MAD, 10 runs (239 atoms): 522 to 1,319 s each on 16 vCPUs (AMD EPYC, Intel Xeon).", "r²SCAN relaxation of the stack in our DFT code, 10 runs (239 atoms): 131 to 323 s each on 16 vCPUs (AMD EPYC, Intel Xeon).", "melt, quench and vibrations of the glass with PET-MAD, on its energy's gradient, 6 runs (120 atoms): 5,559 to 5,728 s each on 4 vCPUs (AMD EPYC).", "r²SCAN relaxation of the glass in our DFT code, 6 runs (120 atoms): 136 to 316 s each on 16 vCPUs (AMD EPYC, Intel Xeon).", "levels of the glass in our DFT code, once with HSE06 and twice with dielectric-dependent PBE0, 6 runs (120 atoms): 265 to 451 s each on 16 vCPUs (AMD EPYC, Intel Xeon)."]}